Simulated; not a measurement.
{"material": "amorphous Al₆₉La₂₆Si₅ oxide", "family": "amorphous high-κ oxides", "design": {"base": "Al", "second": "La", "second_percent": 26, "third": "Si", "third_percent": 5, "fourth": null, "fourth_percent": 0, "nitrogen": 0}, "nominal_atomic_percent": {"Al": 27.33, "La": 10.3, "O": 60.4, "Si": 1.98}, "method": "One cell of this glass, which learned potentials quenched from the melt and DFT then relaxed. One cell's values scatter about the glass's. Springs kept the hot anions from pairing. So fast a quench leaves more disorder than a real glass has, and the composition may really crystallise or unmix. VASP then calculated the cells in r²SCAN+rVV10 at one k-point, without spin. A cell counts as relaxed if no force is over 0.15 eV/Å. A learned potential proposes how the ions follow a strain or a field, and directions in which it slides are pinned. That can leave one cell's modulus a fifth too high. The moduli are Voigt's averages, an upper bound. Neighbours are counted within 1.32 times the cation's usual distance to its three nearest anions, and their means are over the cations. The mean bond length averages each kind of bond's median. The formation energy is from the elements' crystals and molecules, whose runs had their own cutoff and k-meshes, with no correction. ε∞ and the Born charges are plain r²SCAN's. The spectrum is VASP's r²SCAN+U, with a U of 3 eV on La's 4f shell, in Dudarev's form. It is of independent electrons on a 2×2×2 mesh, with the empty bands raised by HSE06's shift from r²SCAN+U's levels. Tauc's line is fitted where α is 30,000 to 200,000 per cm, and no gap is given where it ends well below the cells' lowest transitions. The index is at 633 nm, from ε∞ in a finite field, with that spectrum's dispersion.", "check_against_measurements": {"summary": "Against measurements on dense films and bulk glasses of oxides and oxynitrides, this method's mean error, and its root-mean-square error in a change, were: density 1% low and 5% (45 cases); Young's modulus 18% low and 21% (29 cases); index 1% high and 3% (34 cases); dielectric constant κ 3% low and 37% (76 cases); Tauc gap 13% low and 23% (31 cases, and 1 with no value). Over amorphous materials of all sorts, they were 1% high and 2% for 50 bond lengths, and 1% high and 13% for 53 coordination numbers. No formation energy or thermal conductivity was compared. Those cases had no U on La, so the Tauc gap and the index with it haven't been compared with measurements.", "properties": {"density": {"bar": "met", "least_change_taken_as_resolved": "12%"}, "Young's modulus": {"bar": "missed, with an error in a change of 21% (23% among films), against a bar of 11% and 64% for predicting no change", "least_change_taken_as_resolved": "26%"}, "refractive index": {"bar": "missed, with an error in a change of 4.1% among films, against a bar of 3.5% and 19% for predicting no change", "least_change_taken_as_resolved": "7%"}, "dielectric constant κ": {"bar": "missed, with an error in a change of 37% (45% among films), against a bar of 15% and 90% for predicting no change", "least_change_taken_as_resolved": "57%"}, "Tauc gap": {"bar": "missed, with an error in a change of 23%, against a bar of 9% and 39% for predicting no change", "least_change_taken_as_resolved": "26%"}, "mean bond length": {"bar": "missed, with an error in a change of 2.7% among films, against a bar of 2% and 22% for predicting no change", "least_change_taken_as_resolved": "4%"}, "mean coordination number": {"bar": "missed, with an error in a change of 13% (15% among films), against a bar of 10% and 69% for predicting no change", "least_change_taken_as_resolved": "17%"}}}, "atoms_in_the_cell": {"Al": 27, "La": 11, "O": 61, "Si": 2}, "density_g_per_cm3": 4.407, "youngs_modulus_gpa": 130.652, "mean_coordination": 5.525, "mean_bond_length_angstrom": 2.093, "formation_energy_ev_per_atom": -3.397, "static_dielectric_constant": 14.261, "refractive_index": 1.815, "tauc_gap_ev": 6.014, "bulk_modulus_gpa": 106.311, "shear_modulus_gpa": 50.438, "electronic_dielectric_constant": 3.232, "hse06_gap_between_levels_at_gamma_ev": 5.83, "failures": [], "structure_from_the_learned_potential": {"cubic_cell_side_angstrom": 10.753, "positions_angstrom": {"Al": [[8.124, 5.935, 9.944], [9.999, 3.82, 0.073], [9.46, 8.239, 5.956], [9.13, 0.889, 5.141], [6.887, 5.83, 1.511], [9.148, 0.784, 0.826], [3.333, 1.106, 4.305], [7.314, 6.69, 7.035], [4.808, 1.666, 0.062], [3.864, 10.065, 1.662], [1.816, 5.545, 10.287], [6.374, 1.57, 5.06], [9.242, 3.003, 3.095], [1.767, 7.959, 7.986], [6.753, 1.317, 9.168], [3.006, 10.337, 9.47], [8.181, 6.323, 4.192], [7.071, 9.55, 7.061], [4.146, 4.008, 1.218], [2.421, 4.307, 4.118], [4.041, 10.64, 6.48], [0.643, 2.517, 5.424], [8.307, 3.893, 8.205], [9.503, 8.215, 8.541], [7.865, 3.97, 5.34], [4.533, 7.788, 5.9], [6.656, 1.613, 1.922]], "La": [[0.706, 8.908, 0.38], [7.005, 9.118, 10.561], [1.712, 8.546, 4.526], [0.027, 5.884, 2.695], [10.282, 0.708, 8.55], [2.913, 2.822, 8.543], [6.469, 9.223, 3.749], [4.76, 6.49, 8.946], [3.681, 6.879, 2.168], [0.209, 5.347, 6.815], [1.464, 2.077, 1.445]], "O": [[5.28, 9.379, 6.327], [8.088, 2.23, 8.605], [8.972, 9.469, 7.379], [8.61, 4.581, 3.718], [10.404, 1.175, 6.313], [5.33, 5.194, 1.946], [3.329, 0.399, 7.966], [7.187, 5.317, 8.408], [8.346, 1.962, 1.968], [5.4, 2.693, 1.416], [10.506, 0.125, 1.906], [4.678, 1.275, 5.529], [8.936, 7.526, 10.036], [1.522, 0.346, 10.079], [0.706, 4.337, 4.73], [2.951, 8.594, 9.312], [3.026, 7.83, 6.718], [2.233, 2.427, 4.495], [9.128, 10.297, 10.305], [9.43, 4.674, 9.331], [3.395, 0.721, 2.61], [7.412, 0.251, 5.802], [6.128, 3.531, 5.811], [5.359, 6.306, 6.477], [6.147, 0.856, 3.398], [6.658, 7.955, 8.153], [1.172, 3.144, 7.086], [9.054, 3.901, 6.637], [2.041, 6.338, 3.729], [1.018, 4.001, 10.386], [5.245, 2.168, 9.199], [3.579, 5.296, 10.653], [10.512, 8.388, 2.546], [10.311, 1.951, 4.022], [7.365, 6.964, 2.806], [7.978, 2.321, 4.626], [6.508, 6.658, 10.702], [1.704, 6.237, 8.635], [4.132, 0.003, 0.031], [4.31, 4.426, 7.666], [8.214, 9.874, 2.096], [0.38, 8.785, 8.821], [5.287, 9.026, 1.717], [2.781, 10.451, 5.236], [4.374, 7.972, 4.19], [9.569, 9.956, 4.429], [6.684, 0.87, 0.254], [0.514, 8.048, 6.422], [7.585, 8.188, 5.688], [8.335, 5.045, 0.773], [1.303, 6.618, 0.81], [9.139, 6.924, 7.354], [2.776, 4.106, 2.377], [6.661, 10.48, 8.542], [10.406, 3.692, 1.875], [2.531, 8.977, 1.904], [9.995, 2.043, 10.639], [3.852, 4.683, 5.032], [7.473, 5.665, 5.596], [3.321, 2.649, 0.172], [9.737, 6.981, 4.642]], "Si": [[9.681, 9.743, 2.799], [4.934, 4.655, 6.188]]}}, "structure_relaxed_by_dft": {"cubic_cell_side_angstrom": 10.741, "positions_angstrom": {"Al": [[8.116, 5.936, 9.932], [9.978, 3.818, 0.073], [9.456, 8.238, 5.938], [9.128, 0.887, 5.14], [6.884, 5.827, 1.514], [9.124, 0.784, 0.825], [3.353, 1.12, 4.294], [7.306, 6.687, 7.028], [4.806, 1.663, 0.063], [3.853, 10.054, 1.657], [1.806, 5.534, 10.273], [6.374, 1.574, 5.073], [9.23, 2.994, 3.1], [1.769, 7.95, 7.979], [6.749, 1.319, 9.154], [2.998, 10.315, 9.468], [8.16, 6.329, 4.2], [7.065, 9.545, 7.052], [4.135, 3.999, 1.214], [2.413, 4.319, 4.106], [4.039, 10.627, 6.475], [0.652, 2.509, 5.412], [8.296, 3.892, 8.189], [9.5, 8.214, 8.531], [7.862, 3.965, 5.329], [4.532, 7.78, 5.894], [6.643, 1.618, 1.933]], "La": [[0.689, 8.885, 0.377], [7.002, 9.108, 10.545], [1.716, 8.535, 4.512], [0.016, 5.872, 2.697], [10.281, 0.713, 8.546], [2.923, 2.81, 8.53], [6.443, 9.22, 3.75], [4.749, 6.477, 8.931], [3.676, 6.863, 2.15], [0.215, 5.344, 6.799], [1.45, 2.07, 1.443]], "O": [[5.285, 9.372, 6.307], [8.084, 2.23, 8.592], [8.963, 9.459, 7.366], [8.589, 4.578, 3.705], [10.406, 1.171, 6.311], [5.324, 5.185, 1.93], [3.3, 0.382, 7.956], [7.176, 5.319, 8.399], [8.334, 1.959, 1.971], [5.391, 2.692, 1.418], [10.484, 0.116, 1.903], [4.677, 1.287, 5.549], [8.943, 7.52, 10.027], [1.524, 0.345, 10.094], [0.694, 4.32, 4.721], [2.948, 8.567, 9.324], [3.039, 7.836, 6.73], [2.242, 2.433, 4.478], [9.116, 10.277, 10.293], [9.414, 4.673, 9.319], [3.396, 0.726, 2.597], [7.415, 0.252, 5.804], [6.129, 3.526, 5.811], [5.361, 6.303, 6.467], [6.126, 0.869, 3.412], [6.658, 7.957, 8.142], [1.192, 3.136, 7.073], [9.054, 3.893, 6.625], [2.038, 6.306, 3.749], [1.01, 3.988, 10.369], [5.239, 2.164, 9.186], [3.569, 5.292, 10.636], [10.479, 8.364, 2.537], [10.309, 1.936, 4.014], [7.346, 6.964, 2.809], [7.981, 2.316, 4.624], [6.502, 6.658, 10.689], [1.697, 6.226, 8.62], [4.136, 10.738, 0.026], [4.302, 4.428, 7.654], [8.187, 9.868, 2.109], [0.388, 8.797, 8.798], [5.275, 9.01, 1.713], [2.792, 10.446, 5.218], [4.355, 7.96, 4.185], [9.569, 9.932, 4.438], [6.687, 0.881, 0.253], [0.527, 8.028, 6.416], [7.583, 8.169, 5.67], [8.329, 5.042, 0.771], [1.293, 6.61, 0.806], [9.13, 6.923, 7.348], [2.765, 4.113, 2.366], [6.646, 10.472, 8.53], [10.387, 3.685, 1.875], [2.515, 8.97, 1.903], [9.973, 2.04, 10.631], [3.855, 4.671, 5.017], [7.468, 5.651, 5.602], [3.319, 2.648, 0.172], [9.733, 6.966, 4.641]], "Si": [[9.659, 9.726, 2.8], [4.934, 4.653, 6.175]]}}, "run_times": ["melt and quench on the learned potential PET-MAD-S 1.6 (with VASP's single points, to correct its pressure), 6 runs (101 atoms): 7,630 to 7,749 s each on 4 vCPUs (AMD EPYC).", "r²SCAN+rVV10 relaxation in VASP, 6 runs (101 atoms): 283 to 1,018 s each on 16 vCPUs (AMD EPYC, Intel Xeon).", "r²SCAN response to a field in VASP, 4 runs (101 atoms): 1,246 to 2,435 s each on 16 vCPUs (AMD EPYC, Intel Xeon).", "r²SCAN+rVV10 force constants in VASP, 4 runs (101 atoms): 632 to 1,059 s each on 16 vCPUs (AMD EPYC, Intel Xeon).", "r²SCAN+rVV10 elastic constants in VASP, 6 runs (101 atoms): 897 to 1,578 s each on 16 vCPUs (AMD EPYC, Intel Xeon).", "HSE06 levels in VASP, 4 runs (101 atoms): 150 to 358 s each on 16 vCPUs (AMD EPYC, Intel Xeon).", "r²SCAN+U levels in VASP, 4 runs (101 atoms): 184 to 248 s each on 4 vCPUs (AMD EPYC).", "r²SCAN+U optical spectrum in VASP, 4 runs (101 atoms): 646 to 926 s each on 16 vCPUs (AMD EPYC, Intel Xeon)."]}